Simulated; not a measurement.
{"material": "amorphous SiO₂/largely crystalline HfO₂ with an oxide layer of 50% Ag and 50% V", "family": "dipole layers between amorphous silica and largely crystalline hafnia", "design": {"dopant": "Ag", "codopant": "V", "share": 50}, "added_cations_1e14_per_cm2": {"Ag": 3.63, "V": 3.63}, "method": "Learned potentials made this structure. NEP89 quenched the two films, and PET-MAD relaxed them, and then, with every mass set to 25 u, melted the middle of the stack at 5000 K, held it at 3200 K for 4.5 ps, cooled it to 1400 K in 9 ps and then to 100 K, and relaxed it. r²SCAN at 500 eV (PAW, Γ point, dipole correction) then relaxed it for up to 12 steps, towards 0.12 eV/Å. Atoms tagged 0 stayed where the potentials put them, and those tagged 2 moved as one body. The undoped stacks' and crystalline oxides' values were calculated beforehand in the DFT code, with the same PAW files. A threshold shift is the vacuum step of a blank, which is the same stack with a layer of HfO₂, less this stack's.", "check_against_measurements": "This method missed its check: for six elements, differences between mean shifts were 0.32 V off, where 0.25 was allowed and predicting no change gives 0.44. That supports a large change's direction, and not its size. The other quantities are unchecked. No measured shift was compared for Ag. No measured shift was compared for V.", "limits": "There is no silicon channel, gate metal or fixed charge, and the layer was put at the interface by hand. The potentials have no explicit long-range electrostatics. PET-MAD's energies favour large dipoles more than r²SCAN's do, so it probably exaggerates differences between layers. The slab's free faces can set its gap. The melt's height is fixed by an assumed volume for each oxide, which the added thickness mostly repeats.", "note": "This is one small glass. Its step scatters from glass to glass by 0.6 to 1.2 V, depending on the layer, so only the mean of many is a prediction. A state's shares are as the DFT code divides it among the atoms, and another division would give other shares.", "zero_of_the_shifts": "The blank only adds HfO₂ to HfO₂, which should shift nothing, yet its vacuum step lies 0.26 ± 0.05 V from that of the stack with no layer, for an unknown cause. So the zero of these shifts is unsure by about that much, and those from the blank were mostly more negative than the measured ones.", "threshold_shift_of_all_cells_V": {"mean": -0.588, "standard_error": 0.077, "cells": 123, "mean_from_the_stack_with_no_layer": -0.32}, "r2SCAN": {"vacuum_step_hafnia_less_silica_eV": -0.768, "slab_gap_eV": 1.133, "highest_filled_state_shares": {"O": 0.43, "Si": 0.0, "Hf": 0.03, "V": 0.02, "Ag": 0.53}, "lowest_empty_state_shares": {"O": 0.22, "Si": 0.0, "Hf": 0.03, "V": 0.75, "Ag": 0.0}, "threshold_shift_V": -1.09, "largest_force_left_eV_per_angstrom": 0.108, "dopants": {"Ag": {"effective_coordination_number": 2.79, "oxygen_bond_angstrom": 2.278, "share_of_its_oxygens_on_Si": 0.0, "share_of_its_oxygens_on_Hf": 0.67}, "V": {"effective_coordination_number": 3.72, "oxygen_bond_angstrom": 1.728, "share_of_its_oxygens_on_Si": 0.12, "share_of_its_oxygens_on_Hf": 0.71}}, "Si_O_Si_bridges": 47, "oxygens_on_one_Si": 2, "O_O_bonds": 0}, "structure_from_the_learned_potentials": {"cell_angstrom": [10.5, 10.5, 29.0], "elements": "O O Si O Si O O O O O Si Si O O O O O O O Si O O Si O O O O O Si O O O O Si O Si O Si O O Si O O O Si O O O Si O Si Si Si Si Si O O O O O O O O O Si Si Si Si O Si O Si Hf O O O Hf Hf O O O O O O Hf Hf O O O O O O O O O O O O O O O Hf Hf O O Hf Hf O O Hf Hf O O O Hf O O Hf Hf Hf O Hf O O O O O Hf O O Hf Hf O Hf O O O O Hf Hf O O Hf Hf V O O O O Ag O O Ag Ag V V O Ag O O O O O V", "tags": "00010011011110000011101100110101000001010110010010111111110011111000000011221221212122212111122122222211211112222122112211212112221121111212111211111111111111111111", "positions_angstrom": [[3.497, 2.172, 6.099], [4.709, 10.22, 8.426], [0.591, 2.062, 8.461], [7.47, 2.575, 9.162], [2.102, 1.363, 6.109], [1.678, 7.81, 5.001], [0.612, 2.051, 10.084], [3.51, 3.832, 12.12], [9.574, 1.588, 8.117], [8.477, 0.422, 10.325], [6.908, 4.016, 9.574], [9.429, 5.15, 11.189], [5.602, 3.843, 10.507], [1.025, 2.388, 5.444], [9.637, 4.157, 6.192], [4.038, 8.484, 5.653], [7.383, 0.137, 8.068], [5.687, 0.768, 6.259], [4.794, 7.383, 10.533], [3.987, 3.778, 10.558], [10.266, 5.914, 10.018], [10.448, 8.305, 8.734], [4.531, 1.107, 9.406], [8.021, 4.699, 10.521], [1.365, 6.654, 7.382], [8.922, 6.267, 7.812], [8.314, 7.652, 10.082], [2.311, 7.595, 9.635], [2.509, 8.99, 5.759], [8.807, 9.156, 12.23], [2.26, 10.498, 5.234], [3.478, 2.197, 10.176], [4.19, 7.248, 8.03], [8.236, 1.189, 8.936], [9.948, 6.637, 5.466], [6.011, 10.142, 7.4], [7.526, 5.428, 5.772], [3.717, 6.768, 9.506], [5.747, 3.474, 6.174], [4.986, 9.411, 12.347], [4.978, 2.168, 6.713], [9.066, 6.368, 12.264], [10.217, 3.865, 11.796], [4.911, 2.234, 8.356], [9.001, 5.64, 6.32], [2.962, 2.615, 14.592], [5.216, 6.1, 6.134], [1.629, 1.094, 7.657], [0.289, 2.324, 11.657], [0.963, 3.523, 7.821], [5.152, 7.823, 12.046], [9.478, 7.04, 9.115], [5.495, 0.428, 12.155], [3.155, 2.479, 12.961], [8.242, 7.703, 11.714], [3.504, 5.14, 9.756], [6.735, 7.496, 12.253], [1.66, 2.063, 12.463], [6.573, 4.87, 8.226], [2.074, 9.091, 7.312], [7.063, 0.603, 12.646], [5.564, 0.73, 10.572], [9.693, 1.298, 12.347], [4.435, 1.442, 12.839], [8.518, 0.244, 11.919], [6.244, 4.941, 6.62], [4.938, 7.596, 6.662], [1.471, 7.997, 8.307], [6.199, 8.6, 6.934], [1.042, 6.544, 5.782], [1.518, 5.007, 5.499], [0.704, 3.779, 6.218], [1.134, 1.238, 18.603], [2.636, 2.661, 18.087], [6.387, 6.565, 22.184], [9.887, 4.042, 21.994], [8.16, 1.158, 18.388], [8.136, 5.45, 22.476], [8.132, 9.329, 23.93], [7.811, 7.762, 19.531], [6.387, 4.041, 21.992], [8.237, 2.596, 19.999], [2.886, 6.565, 22.185], [1.12, 3.987, 16.018], [4.636, 5.451, 22.476], [1.135, 0.202, 22.462], [8.14, 6.89, 23.996], [10.031, 7.764, 18.334], [9.886, 1.322, 22.176], [9.939, 2.626, 18.116], [1.133, 10.448, 20.304], [4.189, 0.674, 16.203], [4.553, 2.784, 19.896], [4.634, 9.33, 23.934], [4.636, 6.889, 23.999], [9.866, 5.312, 18.4], [6.383, 9.293, 21.98], [4.634, 4.076, 23.945], [9.886, 6.568, 22.174], [4.634, 1.634, 23.99], [9.886, 9.296, 21.978], [6.387, 8.04, 23.566], [9.883, 9.092, 19.83], [8.676, 4.055, 15.371], [2.886, 9.291, 21.98], [6.545, 3.794, 19.819], [9.83, 3.874, 19.885], [2.887, 0.155, 18.45], [8.105, 10.343, 20.286], [1.135, 5.45, 22.475], [9.886, 8.038, 23.561], [1.137, 4.076, 23.947], [1.136, 1.634, 23.993], [3.047, 6.362, 15.707], [2.886, 8.039, 23.567], [2.885, 1.317, 22.174], [8.194, 5.122, 20.445], [4.514, 1.658, 18.118], [9.886, 2.784, 23.574], [6.386, 2.783, 23.572], [2.766, 5.24, 18.255], [3.044, 4.316, 16.251], [8.135, 4.076, 23.948], [4.661, 3.279, 16.893], [2.884, 4.041, 21.991], [4.712, 7.928, 19.888], [4.658, 4.743, 14.713], [4.634, 0.201, 22.46], [1.131, 6.889, 23.996], [6.386, 1.317, 22.178], [9.96, 2.86, 16.117], [2.816, 3.816, 19.832], [8.136, 1.634, 23.994], [1.057, 6.598, 18.81], [9.932, 0.03, 18.433], [4.587, 5.297, 20.162], [4.673, 10.405, 20.329], [1.134, 9.329, 23.932], [2.904, 9.233, 19.866], [8.136, 0.204, 22.461], [8.425, 1.389, 16.392], [2.779, 7.71, 18.406], [6.37, 9.218, 19.878], [2.886, 2.783, 23.57], [8.29, 6.376, 18.387], [5.184, 6.515, 17.637], [5.789, 7.261, 15.111], [4.15, 6.976, 12.98], [1.129, 1.213, 16.369], [7.761, 5.985, 14.779], [7.113, 5.035, 18.292], [1.095, 2.674, 20.09], [6.211, 8.777, 16.566], [6.42, 1.02, 15.504], [4.406, 6.398, 14.66], [4.188, 6.555, 18.858], [1.143, 5.224, 20.334], [6.652, 3.77, 16.132], [2.395, 10.399, 14.319], [1.136, 7.967, 20.263], [8.024, 6.975, 16.914], [6.456, 2.296, 18.379], [6.521, 10.233, 18.135], [2.635, 0.975, 15.449]]}, "structure_after_r2SCAN": {"cell_angstrom": [10.5, 10.5, 29.0], "elements": "O O Si O Si O O O O O Si Si O O O O O O O Si O O Si O O O O O Si O O O O Si O Si O Si O O Si O O O Si O O O Si O Si Si Si Si Si O O O O O O O O O Si Si Si Si O Si O Si Hf O O O Hf Hf O O O O O O Hf Hf O O O O O O O O O O O O O O O Hf Hf O O Hf Hf O O Hf Hf O O O Hf O O Hf Hf Hf O Hf O O O O O Hf O O Hf Hf O Hf O O O O Hf Hf O O Hf Hf V O O O O Ag O O Ag Ag V V O Ag O O O O O V", "tags": "00010011011110000011101100110101000001010110010010111111110011111000000011221221212122212111122122222211211112222122112211212112221121111212111211111111111111111111", "positions_angstrom": [[3.497, 2.172, 6.099], [4.709, 10.22, 8.426], [0.591, 2.062, 8.461], [7.471, 2.572, 9.156], [2.102, 1.363, 6.109], [1.678, 7.81, 5.001], [0.674, 2.042, 10.084], [3.562, 3.845, 12.129], [9.574, 1.588, 8.117], [8.534, 0.415, 10.305], [6.93, 4.019, 9.575], [9.476, 5.137, 11.171], [5.629, 3.852, 10.508], [1.025, 2.388, 5.444], [9.637, 4.157, 6.192], [4.038, 8.484, 5.653], [7.383, 0.137, 8.068], [5.687, 0.768, 6.259], [4.78, 7.379, 10.555], [4.016, 3.778, 10.566], [10.298, 5.899, 9.987], [10.448, 8.305, 8.734], [4.565, 1.107, 9.414], [8.063, 4.686, 10.507], [1.365, 6.654, 7.382], [8.922, 6.267, 7.812], [8.331, 7.632, 10.07], [2.316, 7.593, 9.628], [2.509, 8.99, 5.759], [8.879, 9.14, 12.199], [2.26, 10.498, 5.234], [3.518, 2.186, 10.194], [4.19, 7.248, 8.03], [8.236, 1.189, 8.936], [9.948, 6.637, 5.466], [6.011, 10.142, 7.4], [7.526, 5.428, 5.772], [3.722, 6.766, 9.511], [5.747, 3.474, 6.174], [5.056, 9.428, 12.306], [4.978, 2.168, 6.713], [9.125, 6.358, 12.24], [10.273, 3.855, 11.772], [4.911, 2.234, 8.356], [9.001, 5.64, 6.32], [3.208, 2.584, 14.607], [5.216, 6.1, 6.134], [1.629, 1.094, 7.657], [0.368, 2.318, 11.663], [0.963, 3.523, 7.821], [5.21, 7.834, 12.047], [9.495, 7.03, 9.11], [5.584, 0.433, 12.12], [3.256, 2.48, 12.974], [8.297, 7.689, 11.701], [3.521, 5.135, 9.753], [6.788, 7.5, 12.208], [1.726, 2.09, 12.516], [6.573, 4.87, 8.226], [2.074, 9.091, 7.312], [7.15, 0.602, 12.608], [5.643, 0.73, 10.532], [9.781, 1.269, 12.328], [4.521, 1.454, 12.762], [8.598, 0.228, 11.896], [6.244, 4.941, 6.62], [4.938, 7.596, 6.662], [1.471, 7.997, 8.307], [6.199, 8.6, 6.934], [1.042, 6.544, 5.782], [1.518, 5.007, 5.499], [0.704, 3.779, 6.218], [1.584, 1.29, 18.648], [3.078, 2.74, 18.102], [6.87, 6.61, 22.22], [10.37, 4.087, 22.03], [8.62, 1.172, 18.445], [8.62, 5.494, 22.512], [8.616, 9.374, 23.966], [8.227, 7.755, 19.557], [6.87, 4.085, 22.029], [8.705, 2.627, 20.05], [3.369, 6.609, 22.222], [1.516, 4.015, 16.084], [5.119, 5.495, 22.512], [1.618, 0.247, 22.498], [8.623, 6.935, 24.032], [10.482, 7.808, 18.407], [10.369, 1.366, 22.212], [10.382, 2.666, 18.163], [1.609, 10.491, 20.338], [4.6, 0.708, 16.228], [4.999, 2.849, 19.911], [5.117, 9.374, 23.97], [5.12, 6.934, 24.036], [10.333, 5.355, 18.443], [6.867, 9.338, 22.017], [5.118, 4.121, 23.982], [10.37, 6.612, 22.21], [5.117, 1.679, 24.027], [10.37, 9.341, 22.015], [6.87, 8.084, 23.603], [10.37, 9.146, 19.879], [9.092, 4.034, 15.381], [3.369, 9.335, 22.016], [7.012, 3.797, 19.864], [10.293, 3.915, 19.923], [3.347, 0.22, 18.494], [8.578, 10.367, 20.317], [1.618, 5.495, 22.511], [10.37, 8.082, 23.598], [1.62, 4.121, 23.983], [1.619, 1.678, 24.029], [3.433, 6.381, 15.852], [3.369, 8.084, 23.603], [3.368, 1.362, 22.211], [8.68, 5.166, 20.476], [4.948, 1.698, 18.147], [10.369, 2.828, 23.61], [6.869, 2.827, 23.609], [3.263, 5.293, 18.31], [3.427, 4.319, 16.343], [8.618, 4.12, 23.985], [5.105, 3.28, 16.871], [3.368, 4.085, 22.027], [5.165, 7.976, 19.955], [4.89, 4.742, 14.682], [5.118, 0.246, 22.497], [1.614, 6.934, 24.033], [6.869, 1.362, 22.214], [10.375, 2.862, 16.157], [3.267, 3.868, 19.882], [8.619, 1.679, 24.031], [1.524, 6.665, 18.85], [10.41, 0.071, 18.488], [5.063, 5.359, 20.211], [5.161, 10.466, 20.342], [1.618, 9.373, 23.969], [3.386, 9.282, 19.901], [8.619, 0.248, 22.497], [8.886, 1.37, 16.452], [3.256, 7.774, 18.446], [6.841, 9.237, 19.914], [3.369, 2.828, 23.607], [8.739, 6.375, 18.443], [5.68, 6.594, 17.713], [6.151, 7.204, 15.1], [4.283, 7.019, 13.075], [1.543, 1.212, 16.434], [8.119, 5.972, 14.866], [7.573, 5.013, 18.337], [1.563, 2.716, 20.137], [6.698, 8.698, 16.572], [6.848, 0.964, 15.614], [4.704, 6.405, 14.71], [4.656, 6.603, 18.914], [1.616, 5.276, 20.364], [7.068, 3.742, 16.112], [2.768, 10.354, 14.389], [1.619, 8.013, 20.308], [8.494, 6.966, 16.957], [6.894, 2.274, 18.447], [7.036, 10.181, 18.142], [3.024, 0.949, 15.502]]}, "run_times": ["melt and quench of 2 cells with the learned potential PET-MAD, 64 runs (164 atoms): 2,254 to 5,257 s each on 4 vCPUs (AMD EPYC, Intel Xeon).", "r²SCAN relaxation, 126 runs (164 atoms): 85 to 1,202 s each on 16 vCPUs (AMD EPYC, Intel Xeon).", "HSE06 single point, 4 runs (164 atoms): 884 to 1,703 s each on 16 vCPUs (Intel Xeon)."]}